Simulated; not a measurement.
{"formula": "Sc12AgIn3", "space_group": "P4/mmm", "property": "relaxed structure and formation energy", "method": {"name": "r²SCAN", "program": "dft", "known_error": "On alloys and other crystals with few anions or none in our tests, it missed measured formation enthalpies by 0.05 eV per atom and volumes by 1.5% on average. Its competing phases and elements may have used any of our builds. Put on one zero, their energies agreed within 0.13 meV per atom in nine of ten, but about one magnetic run in fifty ended in another state."}, "notes": ["A learned potential took the relaxation's first steps, and DFT finished it. No distortion of lower symmetry was looked for, except any that an order of spins or orbitals brings, so the crystal may be unstable against one.", "The hull is built from a list of measured and predicted phases of these elements, in the same method. Most of those were relaxed by a learned potential and then loosely by DFT, which in a few left the potential's cell as it was.", "In our tests the cohesive energies of 22 transition metals missed by 0.4 eV per atom on average, and a compound carries its elements' errors in proportion.", "The states at the Fermi level are averaged over about 0.1 eV.", "A label such as Sc1 counts that element's sites, in the structure's order.", "The formation energy is relative to hcp Sc (ferromagnetic in r²SCAN, unlike the real metal; the moments lower that metal by about 40 meV per Sc atom), fcc Ag and tetragonal In.", "Our list of phases has no other structure of this formula, so none was compared.", "r²SCAN can give a metal moments that are too large, or that the real one lacks, and can choose the wrong order."], "caution": "Some of these results are doubtful; see the notes after them.", "structure": {"cell": {"a": 4.515, "c": 17.916}, "sites": [["Sc", "1a", 0, 0, 0], ["Sc", "1b", 0, 0, 0.5], ["Sc", "2g", 0, 0, 0.2459], ["Sc", "4i", 0, 0.5, 0.1207], ["Sc", "4i", 0, 0.5, 0.3736], ["Ag", "1c", 0.5, 0.5, 0], ["In", "1d", 0.5, 0.5, 0.5], ["In", "2h", 0.5, 0.5, 0.2465]], "relaxed_in": "r²SCAN", "before_relaxation": {"source": "a calculated one from the Alexandria database", "space_group": "P4/mmm", "cell": {"a": 4.511, "c": 17.926}, "sites": [["Sc", "1a", 0, 0, 0], ["Sc", "1b", 0, 0, 0.5], ["Sc", "2g", 0, 0, 0.2465], ["Sc", "4i", 0, 0.5, 0.1202], ["Sc", "4i", 0, 0.5, 0.3737], ["Ag", "1c", 0.5, 0.5, 0], ["In", "1d", 0.5, 0.5, 0.5], ["In", "2h", 0.5, 0.5, 0.2468]]}}, "values": {"formation_energy_eV_per_atom": -0.277, "energy_above_hull_meV_per_atom": 46, "cohesive_energy_eV_per_atom": 3.93, "band_gap_eV": 0.0, "states_at_fermi_level_per_eV_per_atom": 0.8, "unenhanced_sommerfeld_coefficient_mJ_per_K2_per_mol_of_atoms": 1.88, "density_g_per_cm3": 4.51, "volume_Å3_per_atom": 22.83, "magnetic_order": "ferromagnetic", "kind_of_order_is_decided_in_this_method": false, "net_moment_μB_per_formula_unit": 6.06, "dimensions_of_bonding": 3, "is_polar": false, "nearest_neighbours_Å": {"Sc–Ag": 3.13, "Sc–Sc": 3.13, "Sc–In": 3.19}, "neighbours": {"Sc1": "8 Sc at 3.13 Å and 4 Ag at 3.19 Å [cuboctahedron]", "Sc2, Sc3 and Sc5": "4 In at 3.19 to 3.21 Å and 8 Sc at 3.18 to 3.21 Å [cuboctahedron]", "Sc4": "8 Sc (2 at 3.13, 2 at 3.18 and 4 at 3.19 Å), 2 Ag at 3.13 Å and 2 In at 3.19 Å [cuboctahedron]", "Ag": "12 Sc (8 at 3.13 and 4 at 3.19 Å) [cuboctahedron]", "In1 and In2": "12 Sc at 3.19 to 3.21 Å [cuboctahedron]"}, "lowest_mixture_of_other_formulas": [{"formula": "Sc3In", "space_group": "P6_3/mmc", "share_of_atoms": 0.75, "formation_energy_eV_per_atom": -0.382, "structure_is_from": "the Materials Project"}, {"formula": "Sc2Ag", "space_group": "Fd-3m", "share_of_atoms": 0.188, "formation_energy_eV_per_atom": -0.195, "structure_is_from": "Alexandria"}, {"formula": "Sc", "share_of_atoms": 0.062}], "energy_above_that_mixture_meV_per_atom": 46}, "notes_on_the_results": {"notes": ["The magnetic order is undecided, since the lowest states are too close to rank with confidence."]}, "run_times": {"relaxation_and_ground_state": ["The learned potential PET-MAD, first guess at the structure, which DFT may not use (16 atoms): 15 s on 4 vCPUs (AMD EPYC).", "r²SCAN single point, 12 runs (16 atoms): from 16 s (98 k-points, light settings) to 82 s (98 k-points, spin-polarised, light settings) on 4 vCPUs (AMD EPYC), summing to 8.5 min.", "r²SCAN single point, 18 runs (spin-polarised): from 15 s (16 atoms, 98 k-points, light settings) to 4.5 min (32 atoms, 50 k-points, light settings) on 16 vCPUs (AMD EPYC), summing to 20 min.", "r²SCAN relaxation (16 atoms, 128 k-points, spin-polarised, 5 steps): 45 s on 16 vCPUs (AMD EPYC).", "r²SCAN single point, 12 runs (32 atoms, spin-polarised, light settings): from 42 s (64 k-points) to 27 min (49 k-points) on 16 vCPUs (AMD EPYC), summing to 3.4 h.", "r²SCAN single point with band energies (16 atoms, 576 k-points, bands at 77 k-points, spin-polarised): 82 s on 16 vCPUs (AMD EPYC).", "Together these used 60 vCPU-hours."]}}